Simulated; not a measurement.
{"formula": "Sn2S3", "space_group": "Pnma", "property": "relaxed structure and ground state", "method": {"name": "revPBE+D3", "program": "dft", "in_general": "The crystal is relaxed with density functional theory in a plane-wave PAW code, using revPBE+D3, with spin. That is revPBE, a GGA functional, with the D3(BJ) correction for dispersion forces. DFT starts from a learned potential's guess (PET-MAD or PET-OMat) where that lies near the starting structure, and from the starting structure too where the guess goes far. A few collinear magnetic orders are tried wherever a moment survives, and the relaxation keeps the starting symmetry unless such an order lowers it. All this is at 0 K, for perfectly ordered crystals, without zero-point energy, spin–orbit coupling or a Hubbard U."}, "structure": {"cell": {"a": 8.589, "b": 3.774, "c": 13.704}, "sites": [["Sn", "4c", -0.0067, 0.25, 0.1711], ["Sn", "4c", 0.1696, 0.25, 0.5536], ["S", "4c", 0.0199, 0.25, 0.39], ["S", "4c", 0.1534, 0.25, 0.9918], ["S", "4c", 0.297, 0.25, 0.7176]], "relaxed_in": "revPBE+D3", "starting_structure": "a measured one from the Crystallography Open Database", "before_relaxation": {"space_group": "Pnma", "cell": {"a": 8.878, "b": 3.751, "c": 14.02}, "sites": [["Sn", "4c", 0.0149, 0.25, 0.1694], ["Sn", "4c", 0.1649, 0.25, 0.552], ["S", "4c", 0.0195, 0.25, 0.3936], ["S", "4c", 0.1612, 0.25, 0.9952], ["S", "4c", 0.2863, 0.25, 0.7125]]}}, "values": {"volume_Å3_per_atom": 22.21, "density_g_per_cm3": 4.99, "formation_energy_eV_per_atom": -0.513, "band_gap_eV": 0.38, "least_direct_gap_eV": 0.43, "magnetic_order": "none"}, "measured": ["Measured at an unlisted temperature: a = 8.878 Å, b = 3.751 Å and c = 14.020 Å (Kniep et al., Acta Crystallographica B, 1982; COD 9011236). The relaxed volume is 4.9% smaller. In the measured cell, the relaxed fractional coordinates put every atom within 0.20 Å of its measured place."], "notes_on_the_results": {"notes": ["Relaxed Sn₂S₃: space group Pnma, 20 atoms in the primitive cell, 22.21 Å³ per atom, 4.99 g/cm³", "Neighbours: Sn1 has 6 S at 2.68 to 3.18 Å [2 more S at 3.48 Å]. Sn2 has 6 S at 2.50 to 2.61 Å [SnS₆ octahedron, angles 86 to 95°]. S1 has 4 Sn (1 at 2.58, 2 at 2.61 and 1 at 3.01 Å). S2 has 5 Sn (2 at 2.57, 1 at 2.82 and 2 at 3.18 Å). S3 has 3 Sn (1 at 2.50 and 2 at 2.68 Å). The shortest Sn–Sn distance is 3.77 Å.", "Formation energy: −0.513 eV per atom, from white Sn (space group I4_1/amd; revPBE+D3 puts this form 96 meV per atom lower than grey Sn) and orthorhombic S₈ (space group Fddd).", "Magnetism: no moments survive from a start with parallel spins.", "Band gap (revPBE+D3): 0.38 eV, indirect, from a point near k = (0.12, 0, 0.03) to a point near k = (0.08, 0, 0.45). At their nearest, the two edges' k-points lie 0.19 Å⁻¹ apart. The least direct gap is 0.43 eV, at a point near k = (0.01, 0, 0.4). Here k is in the reciprocal axes of the conventional cell."]}, "run_times": {"this_calculation": ["revPBE+D3 single point (20 atoms, 20 k-points, spin-polarised): 36 s on 4 vCPUs (Intel Xeon).", "revPBE+D3 relaxation, 3 runs (20 atoms): from 10 s (48 k-points, 7 steps) to 15 s (42 k-points, 9 steps) on 16 vCPUs, summing to 35 s.", "revPBE+D3 single point with band energies (20 atoms, 60 k-points, bands at 87 k-points): 15 s on 16 vCPUs (Intel Xeon).", "revPBE+D3 single point with band energies, 4 runs (20 atoms, 60 k-points): from 17 s (bands at 10 k-points) to 27 s (bands at 27 k-points) on 4 vCPUs (Intel Xeon), summing to 87 s.", "s-dftd3, D3 dispersion energies at several volumes (20 atoms): 1 s on 4 vCPUs (Intel Xeon).", "Together these used 22 vCPU-minutes."]}}